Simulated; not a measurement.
{"formula": "Pb2ZrTiO6", "space_group": "I4mm", "property": "shifts of the vibrations at Γ with pressure", "method": {"name": "harmonic modes at Γ, from force constants by perturbation theory in r²SCAN, in cells with 2% less and more volume, with the shape and atoms relaxed", "program": "The DFT code, with our own scripts for the modes and their slopes", "known_error": "In our tests on 14 insulators without moments, half of 62 measured slopes, all under 10 cm⁻¹ per GPa, were met within 0.4, and nine in ten within 1.1."}, "notes": ["A Grüneisen parameter is −d ln ν/d ln V, and a slope is that times the frequency over the bulk modulus, both at zero pressure and 0 K.", "A line whose frequency is imaginary or zero is given no shift.", "In our tests, two codes' Grüneisen parameters differed by up to 0.15 for lines above 170 cm⁻¹, and mostly by up to 0.4 for those from 90 to 150, and none under 90 was compared. For a line near 90 cm⁻¹ that pressure softens fast, they were −5.9 and −4.4.", "Polar modes are taken at their transverse frequencies.", "A negative frequency is an imaginary one.", "The vibrations are calculated without spin–orbit coupling, which can shift them with such heavy atoms.", "The remaining notes are on the crystal's structure and ground state.", "The gap in r²SCAN is typically 20 to 30% too narrow, by our tests."], "caution": "Some of these results are doubtful; see the notes after them.", "structure": {"cell": {"a": 5.679, "c": 8.428}, "sites": [["Pb", "4b", 0, 0.5, 0], ["Zr", "2a", 0, 0, 0.2235], ["Ti", "2a", 0, 0, 0.7208], ["O", "2a", 0, 0, 0.4527], ["O", "2a", 0, 0, 0.9351], ["O", "8c", 0.2427, 0.2427, 0.6829]], "relaxed_in": "r²SCAN", "starting_structure": "an ordered model of a disordered alloy, made by putting other elements into a structure from the Materials Project or the Crystallography Open Database and relaxing it with the learned potential PET-OMat"}, "values": {"highest_mode_slope_cm-1_per_GPa": 6.7, "highest_mode_gruneisen_parameter": 0.8, "least_gruneisen_parameter_of_modes_from_50_cm-1": null, "modes": [{"frequency_cm-1": -11, "symmetry": "E", "allowed_in": "Raman and infrared", "gruneisen_parameter": null, "slope_cm-1_per_GPa": null, "kinetic_energy_and_motion": "Pb 56%, O 35%"}, {"frequency_cm-1": 56, "symmetry": "E", "allowed_in": "Raman and infrared", "gruneisen_parameter": -3.7, "slope_cm-1_per_GPa": -2.2, "kinetic_energy_and_motion": "Pb 63%, O 28%"}, {"frequency_cm-1": 67, "symmetry": "A2", "allowed_in": "neither Raman nor infrared", "gruneisen_parameter": -16.8, "slope_cm-1_per_GPa": -11.7, "kinetic_energy_and_motion": "O 100%"}, {"frequency_cm-1": 89, "symmetry": "B1", "allowed_in": "Raman", "gruneisen_parameter": -0.3, "slope_cm-1_per_GPa": -0.3, "kinetic_energy_and_motion": "Pb 100%"}, {"frequency_cm-1": 116, "symmetry": "E", "allowed_in": "Raman and infrared", "gruneisen_parameter": -6.2, "slope_cm-1_per_GPa": -7.4, "kinetic_energy_and_motion": "O 89%"}, {"frequency_cm-1": 144, "symmetry": "A1", "allowed_in": "Raman and infrared", "gruneisen_parameter": -1.5, "slope_cm-1_per_GPa": -2.2, "kinetic_energy_and_motion": "Pb 36%, O 31%, Zr 22%"}, {"frequency_cm-1": 208, "symmetry": "E", "allowed_in": "Raman and infrared", "gruneisen_parameter": -1.26, "slope_cm-1_per_GPa": -2.7, "kinetic_energy_and_motion": "Zr 45%, O 39%"}, {"frequency_cm-1": 213, "symmetry": "A1", "allowed_in": "Raman and infrared", "gruneisen_parameter": 5.89, "slope_cm-1_per_GPa": 13.0, "kinetic_energy_and_motion": "Zr 48%, O 32%, Ti 20%"}, {"frequency_cm-1": 250, "symmetry": "E", "allowed_in": "Raman and infrared", "gruneisen_parameter": -0.79, "slope_cm-1_per_GPa": -2.0, "kinetic_energy_and_motion": "O 96%"}, {"frequency_cm-1": 278, "symmetry": "B2", "allowed_in": "Raman", "gruneisen_parameter": -0.59, "slope_cm-1_per_GPa": -1.7, "kinetic_energy_and_motion": "O 100%"}, {"frequency_cm-1": 331, "symmetry": "E", "allowed_in": "Raman and infrared", "gruneisen_parameter": 1.52, "slope_cm-1_per_GPa": 5.2, "kinetic_energy_and_motion": "O 70%, Ti 19%"}, {"frequency_cm-1": 331, "symmetry": "A1", "allowed_in": "Raman and infrared", "gruneisen_parameter": -1.35, "slope_cm-1_per_GPa": -4.6, "kinetic_energy_and_motion": "O 57%, Ti 39%"}, {"frequency_cm-1": 360, "symmetry": "E", "allowed_in": "Raman and infrared", "gruneisen_parameter": 0.3, "slope_cm-1_per_GPa": 1.1, "kinetic_energy_and_motion": "Ti 52%, O 30%, Zr 17%"}, {"frequency_cm-1": 391, "symmetry": "B1", "allowed_in": "Raman", "gruneisen_parameter": -0.83, "slope_cm-1_per_GPa": -3.4, "kinetic_energy_and_motion": "O 100%"}, {"frequency_cm-1": 504, "symmetry": "B2", "allowed_in": "Raman", "gruneisen_parameter": 1.94, "slope_cm-1_per_GPa": 10.2, "kinetic_energy_and_motion": "O 100%; stretches Zr–O and Ti–O"}, {"frequency_cm-1": 513, "symmetry": "E", "allowed_in": "Raman and infrared", "gruneisen_parameter": 1.23, "slope_cm-1_per_GPa": 6.6, "kinetic_energy_and_motion": "O 98%; stretches Zr–O and Ti–O"}, {"frequency_cm-1": 592, "symmetry": "A1", "allowed_in": "Raman and infrared", "gruneisen_parameter": null, "slope_cm-1_per_GPa": null, "kinetic_energy_and_motion": "O 91%"}, {"frequency_cm-1": 615, "symmetry": "A1", "allowed_in": "Raman and infrared", "gruneisen_parameter": -0.06, "slope_cm-1_per_GPa": -0.4, "kinetic_energy_and_motion": "O 77%, Ti 16%; stretches Ti–O and Zr–O"}, {"frequency_cm-1": 809, "symmetry": "A1", "allowed_in": "Raman and infrared", "gruneisen_parameter": 0.8, "slope_cm-1_per_GPa": 6.7, "kinetic_energy_and_motion": "O 97%; stretches Zr–O and Ti–O"}], "bulk_modulus_GPa": 96, "percent_change_of_axes_for_1_percent_of_volume": {"a": 0.08, "c": 0.85}}, "measured": ["Measured on PbZr0.5Ti0.5O3 (alloy): bulk modulus 76 GPa (ceramic, sample possibly porous)."], "ground_state": {"method": "r²SCAN", "program": "dft", "energy_above_hull_meV_per_atom": 31, "magnetic_order": "none"}, "notes_on_the_results": {"notes": ["The line at 592 cm⁻¹ moves too unevenly on the two sides to have a single slope. Squeezing and stretching give Grüneisen parameters of −0.65 and −1.23. Any other figure for such a line is the mean of the two sides', and counts as no value.", "The lowest frequency is too near zero to tell whether the crystal would distort, since for such a vibration a real one under 60 cm⁻¹ can't be told from an imaginary one.", "Its harmonic spectrum, by frozen waves, leaves it unsettled whether any mode is imaginary. The lowest came out at 12i cm⁻¹ at Γ.", "The remaining notes are on the crystal's structure and ground state.", "Another structure of this formula, one from the Materials Project in space group P4mm, lies 10 meV per atom below the crystal."]}, "run_times": {"this_property": ["r²SCAN relaxation in a fixed cell, 7 runs (10 atoms, 7×7×7 k-mesh): from 6 s (2 steps) to 15 s (6 steps) on 16 vCPUs (AMD EPYC), summing to 79 s.", "r²SCAN DFPT Γ-point phonons with their ground state, 3 runs (10 atoms, 75 k-points): 12 to 14 s each on 16 vCPUs (AMD EPYC), summing to 40 s.", "Together these used 32 vCPU-minutes."]}}